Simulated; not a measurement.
{"formula": "MgRh2O4", "space_group": "Fd-3m", "property": "effective masses", "method": {"name": "r²SCAN without spin–orbit coupling or phonons, as the bare bands' conductivity masses, averaged over each edge's carriers at 300 K", "program": "The DFT code and BoltzTraP2 26.3.1"}, "notes": ["The distance to the next band is the least at one k-point, among the states within 0.1 eV of the edge.", "The remaining notes are on the crystal's structure and ground state.", "In our tests on compounds of Rh, Ir, Pd, Pt or Au with oxygen or a halogen, the gap in r²SCAN was typically 30 to 50% narrower than HSE06's, which may itself be too wide."], "caution": "Some of these results are doubtful; see the notes after them.", "structure": {"origin_choice": 2, "cell": {"a": 8.548}, "sites": [["Mg", "8a", 0.125, 0.125, 0.125], ["Rh", "16d", 0.5, 0.5, 0.5], ["O", "32e", 0.26, 0.26, 0.26]], "relaxed_in": "r²SCAN", "starting_structure": "a measured one from the Crystallography Open Database"}, "values": {"electron_mass_mₑ": 0.67, "electron_density_of_states_mass_mₑ": 2.2, "effective_density_of_conduction_states_at_300_K_per_cm3": 8e+19, "conduction_bottom_at": "X", "distance_to_the_next_conduction_band_eV": 0.0, "hole_mass_mₑ": 4.5, "hole_density_of_states_mass_mₑ": 11, "effective_density_of_valence_states_at_300_K_per_cm3": 9.7e+20, "valence_top_at": "X", "distance_to_the_next_valence_band_eV": 0.0}, "ground_state": {"method": "r²SCAN", "program": "dft", "energy_above_hull_meV_per_atom": 0, "magnetic_order": "none"}, "notes_on_the_results": {"notes": ["Two bands meet at the conduction bottom.", "Two bands meet at the valence top.", "The gap of these bands, 1.59 eV, is well under HSE06's with spin–orbit coupling, 3.10, but HSE06 can overstate the gaps of such compounds, so either may be the nearer."], "on_the_method": {"known_error": "We have no test on bands as narrow as its holes', whose masses depend strongly on the functional, and whose real carriers often hop as small polarons."}}, "run_times": {"this_property": ["r²SCAN single point with band energies, 4 runs (14 atoms, 4×4×4 k-mesh): from 3 s (bands at 1 k-point) to 8 s (bands at 92 k-points) on 4 vCPUs (AMD EPYC), summing to 20 s.", "r²SCAN single point with band energies, 3 runs (14 atoms, 4×4×4 k-mesh): from 7 s (bands at 113 k-points) to 16 s (bands at 320 k-points) on 16 vCPUs, summing to 38 s.", "BoltzTraP2, band interpolation and Boltzmann transport (14 atoms, 8 bands, 246 irreducible k-points): 13 s on 4 vCPUs (AMD EPYC).", "Together these used 12 vCPU-minutes."]}}